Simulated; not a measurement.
{"formula": "CrAu6Al2", "space_group": "Fmmm", "property": "Bader charges", "method": {"name": "r²SCAN, with Bader's analysis of the density", "program": "our DFT code", "known_error": "In our tests on over 100 crystals, our DFT code's and VASP's mean charges of an element differed by 0.01 e in the median, and by about 0.3 e at most, in perchlorates, where our DFT code's match a calculation with all the electrons."}, "notes": ["A Bader charge is not an oxidation state: in a salt it's usually smaller, and in an alloy it also counts how the atoms share the space.", "Our own script averages the atoms' charges, and gives any maximum of the density on a bond between two like atoms of a non-metal or metalloid to those atoms.", "Electrons between the atoms, as in an electride, count as an atom's unless the density has a maximum there.", "The values leave out spin–orbit coupling.", "The remaining notes are on the crystal's structure and ground state.", "r²SCAN puts the magnetic metals Cr, Fe and Co too low in energy beside many of their compounds, so one that has been made can seem unstable, most of all where that element is among its competing phases.", "r²SCAN can give a metal moments that are too large, or that the real one lacks, and can choose the wrong order."], "values": {"mean_charges_e": {"Cr": 1.03, "Au": -0.82, "Al": 1.94}, "mean_basin_volumes_Å3": {"Cr": 10.7, "Au": 20.8, "Al": 6.6}}, "structure": {"cell": {"a": 4.661, "b": 9.044, "c": 14.086}, "sites": [["Cr", "4a", 0, 0, 0], ["Au", "8h", 0, 0.3387, 0], ["Au", "16m", 0, 0.1536, 0.1709], ["Al", "8i", 0, 0, 0.342]], "relaxed_in": "r²SCAN", "starting_structure": "a calculated one from the Alexandria database"}, "ground_state": {"method": "r²SCAN", "program": "our DFT code", "energy_above_hull_meV_per_atom": 2, "magnetic_order": "antiferromagnetic"}, "run_times": {"this_property": ["Our DFT code, r²SCAN single point with Bader charges (18 atoms, 324 k-points, spin-polarised): 58 s on 16 vCPUs (AMD EPYC)."]}}